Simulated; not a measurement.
{"formula": "C16H16FN3O4", "space_group": "P-1", "property": "relaxed structure and formation energy", "method": {"name": "r²SCAN+rVV10", "program": "dft", "known_error": "On molecular and organic crystals with hydrogen in our tests, none with a Hubbard U, it put 14 formation energies 0.1 eV per atom below their measured enthalpies, and made volumes 5% too small, on average. Its competing phases and elements may have used any of our builds. Put on one zero, their energies agreed within 0.13 meV per atom in nine of ten, but about one magnetic run in fifty ended in another state."}, "notes": ["The hull is built from a list of measured and predicted phases of these elements, in the same method. Most of those were relaxed by a learned potential and then loosely by DFT, which in a few left the potential's cell as it was.", "The formation energy leaves out zero-point energy, which matters with so much hydrogen, and in our tests those of compounds rich in N–H bonds lay 0.06 to 0.19 eV per atom below their measured enthalpies.", "The cohesive energy is relative to free atoms, and not to free molecules.", "An organic compound can lie far above the hull and still keep, since its bonds change only over high barriers.", "The groups are judged by their atoms' distances, and leave out bonds to metals.", "A label such as C1 counts that element's sites, in the structure's order.", "The formation energy is relative to graphite, H₂ molecules, O₂ molecules, N₂ molecules and F₂ molecules.", "Our list of phases has no other structure of this formula, so none was compared.", "In a crystal of molecules, the gap in r²SCAN+rVV10 was typically 35 to 45% narrower than by G₀W₀ in our tests."], "structure": {"cell": {"a": 8.411, "b": 8.729, "c": 11.036, "alpha": 72.94, "beta": 69.66, "gamma": 75.59}, "sites": [["C", "2i", -0.0058, 0.2952, 0.4881], ["C", "2i", 0.0465, 0.144, 0.561], ["C", "2i", 0.0915, 0.7513, 0.0851], ["C", "2i", 0.1111, 0.8996, 0.2147], ["C", "2i", 0.1079, 0.3808, 0.3828], ["C", "2i", 0.1524, 0.596, 0.8017], ["C", "2i", 0.2101, 0.0004, 0.1033], ["C", "2i", 0.2178, 0.0742, 0.5248], ["C", "2i", 0.2348, 0.9666, 0.9796], ["C", "2i", 0.277, 0.1293, 0.1094], ["C", "2i", 0.2818, 0.3126, 0.3476], ["C", "2i", 0.3216, 0.0672, 0.8627], ["C", "2i", 0.3352, 0.1579, 0.4186], ["C", "2i", 0.3671, 0.2246, -0.0053], ["C", "2i", 0.3864, 0.194, 0.8692], ["C", "2i", 0.4717, 0.2845, 0.6362], ["H", "2i", 0.0456, 0.6482, 0.0798], ["H", "2i", 0.0143, 0.6438, 0.8274], ["H", "2i", 0.0623, 0.5014, 0.3314], ["H", "2i", 0.182, 0.5103, 0.8892], ["H", "2i", 0.1844, 0.5306, 0.7239], ["H", "2i", 0.2212, 0.7773, 0.8284], ["H", "2i", 0.2585, 0.1519, 0.2051], ["H", "2i", 0.2556, 0.9539, 0.5814], ["H", "2i", 0.3348, 0.0434, 0.7686], ["H", "2i", 0.3673, 0.5164, 0.2183], ["H", "2i", 0.3409, 0.2914, 0.6343], ["H", "2i", 0.4203, 0.3586, 0.0836], ["H", "2i", 0.47, 0.1046, 0.3905], ["H", "2i", 0.4491, 0.829, 0.3873], ["H", "2i", 0.471, 0.6141, 0.4352], ["H", "2i", 0.5228, 0.3608, 0.2416], ["O", "2i", 0.0724, 0.9378, 0.3328], ["O", "2i", 0.251, 0.7237, 0.7531], ["O", "2i", 0.4377, 0.3481, 0.9912], ["O", "2i", 0.4703, 0.2972, 0.7628], ["N", "2i", 0.0548, 0.776, 0.2075], ["N", "2i", 0.1738, 0.8395, 0.9726], ["N", "2i", 0.3986, 0.3936, 0.2369], ["F", "2i", 0.1732, 0.6392, 0.4764]], "relaxed_in": "r²SCAN+rVV10", "before_relaxation": {"source": "a measured one from the Crystallography Open Database", "space_group": "P-1", "cell": {"a": 8.723, "b": 8.921, "c": 11.5, "alpha": 70.92, "beta": 69.94, "gamma": 77.27}, "sites": [["C", "2i", 0.0111, 0.2878, 0.488], ["C", "2i", 0.0608, 0.1413, 0.5612], ["C", "2i", 0.0784, 0.7604, 0.0999], ["C", "2i", 0.0934, 0.9057, 0.2209], ["C", "2i", 0.1172, 0.3746, 0.3818], ["C", "2i", 0.1646, 0.6278, 0.7885], ["C", "2i", 0.1973, 0.004, 0.1116], ["C", "2i", 0.2208, 0.0794, 0.5251], ["C", "2i", 0.2298, 0.9675, 0.9959], ["C", "2i", 0.2634, 0.1341, 0.1139], ["C", "2i", 0.2798, 0.3131, 0.3455], ["C", "2i", 0.3241, 0.0628, 0.8804], ["C", "2i", 0.3321, 0.164, 0.4179], ["C", "2i", 0.3571, 0.2237, 0.002], ["C", "2i", 0.3858, 0.19, 0.8837], ["C", "2i", 0.4859, 0.2778, 0.6562], ["H", "2i", 0.0379, 0.6741, 0.097], ["H", "2i", 0.0529, 0.6777, 0.8017], ["H", "2i", 0.0798, 0.474, 0.3348], ["H", "2i", 0.1726, 0.5406, 0.8627], ["H", "2i", 0.198, 0.5883, 0.7141], ["H", "2i", 0.2418, 0.7691, 0.8347], ["H", "2i", 0.2431, 0.1582, 0.1911], ["H", "2i", 0.2563, 0.9795, 0.5725], ["H", "2i", 0.3444, 0.04, 0.8027], ["H", "2i", 0.364, 0.496, 0.218], ["H", "2i", 0.3776, 0.279, 0.652], ["H", "2i", 0.4112, 0.3564, 0.0674], ["H", "2i", 0.4418, 0.1211, 0.3943], ["H", "2i", 0.449, 0.821, 0.3554], ["H", "2i", 0.4635, 0.6346, 0.4105], ["H", "2i", 0.491, 0.355, 0.239], ["O", "2i", 0.0541, 0.9439, 0.3323], ["O", "2i", 0.2667, 0.7395, 0.7695], ["O", "2i", 0.4264, 0.3501, 0.9946], ["O", "2i", 0.4751, 0.2927, 0.7776], ["N", "2i", 0.0353, 0.7853, 0.2168], ["N", "2i", 0.1688, 0.8402, 0.9902], ["N", "2i", 0.3919, 0.3961, 0.2322], ["F", "2i", 0.1495, 0.6512, 0.4767]]}}, "values": {"formation_energy_eV_per_atom": -0.268, "energy_above_hull_meV_per_atom": 256, "cohesive_energy_eV_per_atom": 4.95, "band_gap_eV": 2.96, "gap_is_direct": false, "least_direct_gap_eV": 3.06, "density_g_per_cm3": 1.55, "volume_Å3_per_atom": 8.95, "magnetic_order": "none", "covalent_groups_of_non_metals_per_formula_unit": {"C15H12FN3O3": 1, "CH4O": 1}, "dimensions_of_bonding": 0, "is_polar": false, "nearest_neighbours_Å": {"H–O": 1.0, "H–N": 1.01, "C–H": 1.08, "C–N": 1.31, "C–O": 1.34, "C–F": 1.35, "C–C": 1.38}, "neighbours": {"C1": "1 F at 1.35 Å and 2 C at 1.38 Å", "C2, C14 and C15": "2 C at 1.38 to 1.43 Å and 1 O at 1.34 to 1.39 Å", "C3": "1 H at 1.09 Å and 2 N at 1.31 and 1.35 Å (N–C–N 127°)", "C4": "1 N at 1.31 Å, 1 O at 1.35 Å and 1 C at 1.41 Å", "C5, C8, C10, C12 and C13": "1 H at 1.08 to 1.09 Å and 2 C at 1.38 to 1.40 Å (C–C–C 119 to 121°)", "C6 and C16": "3 H at 1.08 to 1.10 Å and 1 O at 1.42 to 1.43 Å", "C7": "3 C (1 at 1.40 and 2 at 1.41 Å)", "C9 and C11": "1 N at 1.36 to 1.40 Å and 2 C at 1.40 to 1.41 Å", "H1, H2, H3, H4, H5, H7, H8, H9, H11, H13, H14 and H15": "1 C at 1.08 to 1.10 Å", "H6 and H12": "1 O at 1.00 to 1.01 Å, facing 1 N at 1.72 to 1.75 Å (O–H···N 171 to 175°)", "H10": "1 N at 1.01 Å, facing 1 O at 2.46 Å (N–H···O 126°)", "H16": "1 N at 1.03 Å, facing 1 O at 1.88 Å (N–H···O 173°)", "O1 and O4": "2 C at 1.34 to 1.43 Å (116 to 117° apart)", "O2 and O3": "1 H at 1.00 to 1.01 Å and 1 C at 1.34 to 1.42 Å", "N1 and N2": "2 C at 1.31 to 1.36 Å (116 to 117° apart)", "N3": "2 H at 1.01 and 1.03 Å (109° apart) and 1 C at 1.40 Å", "F": "1 C at 1.35 Å"}, "lowest_mixture_of_other_formulas": [{"formula": "C", "share_of_atoms": 0.388}, {"formula": "(NH4)2CO3·H2O", "space_group": "Pnma", "share_of_atoms": 0.212, "formation_energy_eV_per_atom": -0.855, "structure_is_from": "OQMD"}, {"formula": "NH3·H2O", "space_group": "Pbca", "share_of_atoms": 0.175, "formation_energy_eV_per_atom": -0.675}, {"formula": "NH4F", "space_group": "P-43m", "share_of_atoms": 0.15, "formation_energy_eV_per_atom": -0.962, "structure_is_from": "our own calculations"}, {"formula": "H2O", "space_group": "R-3", "share_of_atoms": 0.075, "formation_energy_eV_per_atom": -1.067, "structure_is_from": "the Materials Project"}], "energy_above_that_mixture_meV_per_atom": 256}, "measured": ["Measured at 298 K: a = 8.723 Å, b = 8.921 Å, c = 11.500 Å, α = 70.92°, β = 69.94° and γ = 77.27° (Huang and Tan, Acta Crystallographica E, 2012; COD 2234235). The relaxed volume is 9.1% smaller. In the measured cell, the relaxed fractional coordinates put the farthest atom 0.52 Å from its measured place."], "notes_on_the_results": {"notes": ["DFT reaches this structure both by itself and after a learned potential has taken the relaxation's first steps. No distortion of lower symmetry was looked for, except any that an order of spins or orbitals brings, so the crystal may be unstable against one.", "Its volume ends 9% smaller than in the measured structure from which it began. The calculation leaves out thermal and zero-point expansion.", "The strongest bonds, judged by their lengths, form separate C₁₅H₁₂O₃N₃F and CH₄O groups, and the shortest contact between those is H–N at 1.72 Å. Between atoms other than H it is O–N at 2.71 Å.", "The NH₄F in the mixture lies 11 meV per atom below a measured form, which is in space group P6_3mc (COD 2107259).", "No moments survive from a start with parallel spins.", "The band gap is indirect, from the zone-boundary point k = (0, 0.5, 0.5) to the zone-boundary point k = (0.5, 0.5, 0). The least direct gap lies at the zone-boundary point k = (0.5, 0.5, 0). Here k is in the reciprocal axes of the conventional cell."]}, "run_times": {"relaxation_and_ground_state": ["The learned potential PET-MAD, first guess at the structure, which DFT may not use (80 atoms): 62 s on 4 vCPUs (AMD EPYC).", "r²SCAN+rVV10 single point, 2 runs (80 atoms, 12 k-points, spin-polarised): 12 to 18 s each on 16 vCPUs (AMD EPYC).", "r²SCAN+rVV10 relaxation, 5 runs (80 atoms): from 8 s (12 k-points, 2 steps) to 64 s (12 k-points, 17 steps) on 16 vCPUs, summing to 2.6 min.", "r²SCAN+rVV10 single point with band energies, 3 runs (80 atoms, 18 k-points): from 22 s (bands at 38 k-points) to 75 s (bands at 96 k-points) on 16 vCPUs, summing to 2.0 min.", "Together these used 86 vCPU-minutes."]}}